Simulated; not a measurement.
{"formula": "Sc3Co7Al2", "space_group": "R-3m", "property": "plasma frequency and Fermi velocity", "method": {"name": "r²SCAN", "program": "The DFT code and BoltzTraP2 26.3.1", "known_error": "In our tests on 28 metals, its plasma frequencies missed the measured ones by 13% in the median and were mostly too high, most of all in the magnets Fe and FeSn, at 1.7 and 2.6 times the measured."}, "notes": ["BoltzTraP2 interpolated the bands from 1456 irreducible k-points. The sums over the Fermi surface are at 300 K, without spin–orbit coupling. The plasma frequency is Drude's, unscreened. All electrons are taken to have one mean free path λ, which isn't calculated. Correlations that make electrons heavier are left out.", "These are the figures of the magnetic order that is given, and can change much with that order.", "The remaining notes are on the crystal's structure and ground state.", "r²SCAN puts the magnetic metals Cr, Fe and Co too low in energy beside many of their compounds, so one that has been made can seem unstable, most of all where that element is among its competing phases.", "r²SCAN can give a metal moments that are too large, or that the real one lacks, and can choose the wrong order."], "structure": {"cell": {"a": 4.985, "c": 23.066}, "sites": [["Sc", "3a", 0, 0, 0], ["Sc", "6c", 0, 0, 0.1406], ["Co", "3b", 0, 0, 0.5], ["Co", "18h", 0.1655, 0.8345, 0.248], ["Al", "6c", 0, 0, 0.3331]], "relaxed_in": "r²SCAN", "starting_structure": "a guess, made by putting other elements into a known structure and scaling its cell"}, "values": {"plasma_frequency_eV": 2.03, "rms_fermi_velocity_1e5_m_per_s": 1.75, "resistivity_times_mean_free_path_1e-16_ohm_m2": 23.2, "lowest_plasma_frequency_eV": 2.02, "highest_plasma_frequency_eV": 2.04, "resistivity_times_mean_free_path_along_best_axis_1e-16_ohm_m2": 21.1, "resistivity_times_mean_free_path_along_worst_axis_1e-16_ohm_m2": 28.7}, "ground_state": {"method": "r²SCAN", "program": "dft", "energy_above_hull_meV_per_atom": 51, "magnetic_order": "antiferromagnetic"}, "notes_on_the_results": {"notes": ["The plasma frequency is 2.04 eV in the ab plane and 2.02 along c, with a root mean square of 2.03. On their own k-mesh, these sums have 0.71 states per eV and atom at the Fermi level.", "The resistivity times λ is 21.1 × 10⁻¹⁶ Ω m² in the ab plane and 28.7 along c, with a harmonic mean of 23.2."]}, "run_times": {"this_property": ["r²SCAN single point with band energies, 19 runs (24 atoms, 392 k-points, spin-polarised): from 46 s (bands at 30 k-points) to 2.4 min (bands at 242 k-points) on 16 vCPUs (AMD EPYC), summing to 34 min.", "BoltzTraP2, band interpolation and Boltzmann transport, 5 runs (24 atoms): from 4 s (30 bands, 30 irreducible k-points) to 26 s (32 bands, 1,456 irreducible k-points) on 4 vCPUs (AMD EPYC), summing to 48 s.", "Together these used 9.1 vCPU-hours."]}}